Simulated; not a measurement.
{"formula": "BaAg2", "space_group": "P6/mmm", "property": "relaxed structure and formation energy", "method": {"name": "r²SCAN", "program": "dft", "known_error": "On alloys and other crystals with few anions or none in our tests, it missed measured formation enthalpies by 0.05 eV per atom and volumes by 1.5% on average."}, "notes": ["A learned potential took the relaxation's first steps, and DFT finished it. No distortion of lower symmetry was looked for, except any that an order of spins or orbitals brings, so the crystal may be unstable against one.", "The hull is built from a list of measured and predicted phases of these elements, in the same method. Most of those were relaxed by a learned potential and then loosely by DFT, which in a few left the potential's cell as it was.", "In our tests the cohesive energies of 22 transition metals missed by 0.4 eV per atom on average, and a compound carries its elements' errors in proportion.", "The states at the Fermi level are averaged over about 0.1 eV.", "The formation energy is relative to bcc Ba and fcc Ag.", "The relaxed crystal is itself among the listed phases, one from the Materials Project."], "caution": "Some of these results are doubtful; see the notes after them.", "values": {"formation_energy_eV_per_atom": -0.291, "energy_above_hull_meV_per_atom": 0, "cohesive_energy_eV_per_atom": 2.88, "band_gap_eV": 0.0, "states_at_fermi_level_per_eV_per_atom": 0.34, "unenhanced_sommerfeld_coefficient_mJ_per_K2_per_mol_of_atoms": 0.79, "density_g_per_cm3": 6.57, "volume_Å3_per_atom": 29.74, "magnetic_order": "none", "dimensions_of_bonding": 3, "is_polar": false, "nearest_neighbours_Å": {"Ag–Ag": 2.81, "Ba–Ag": 3.55}, "neighbours": {"Ba": "12 Ag at 3.55 Å", "Ag": "3 Ag at 2.81 Å and 6 Ba at 3.55 Å"}, "lowest_mixture_of_other_formulas": [{"formula": "Ba3Ag5", "space_group": "Cmcm", "share_of_atoms": 0.8, "formation_energy_eV_per_atom": -0.28, "structure_is_by_analogy": true}, {"formula": "BaAg5", "space_group": "P6/mmm", "share_of_atoms": 0.2, "formation_energy_eV_per_atom": -0.164, "structure_is_from": "the Materials Project"}], "energy_above_that_mixture_meV_per_atom": -35}, "measured": ["The calculation began from the structure of COD 2009180 (Kang and Miller, Acta Crystallographica C, 1999, doi:10.1107/S0108270199098595).", "Measured on BaAg2 (Imma): volume 27.99 Å³/atom (293 K, diffraction).", "Measured on BaAg2 (Imma): volume 28.16 Å³/atom (diffraction)."], "structure": {"cell": {"a": 4.859, "c": 4.364}, "sites": [["Ba", "1a", 0, 0, 0], ["Ag", "2d", "1/3", "2/3", 0.5]], "relaxed_in": "r²SCAN", "before_relaxation": {"source": "a measured one from the Crystallography Open Database", "space_group": "Imma", "cell": {"a": 4.951, "b": 8.043, "c": 8.436}, "sites": [["Ba", "4e", 0, 0.25, 0.0387], ["Ag", "8h", 0, 0.0522, 0.6645]]}}, "notes_on_the_results": {"notes": ["The crystal's relaxation moved far from the starting structure.", "Its volume ends 6% larger than in the measured structure from which it began, which is beyond the usual error.", "The crystal's relaxation began in space group Imma with 6 atoms in the primitive cell, and ended within 0.03 Å of the higher symmetry of space group P6/mmm.", "Another structure of this formula, a measured one (COD 2009180) in space group Imma, lies 8 meV per atom above the crystal.", "No lower state came from starting with parallel spins."]}, "run_times": {"relaxation_and_ground_state": ["r²SCAN single point, 8 runs: from 4 s (6 atoms, 180 k-points, light settings) to 52 s (6 atoms, 180 k-points, spin-polarised, light settings) on 4 vCPUs (AMD EPYC), summing to 2.1 min.", "r²SCAN relaxation, 4 runs: from 10 s (6 atoms, 256 k-points, 4 steps) to 34 s (6 atoms, 256 k-points, 14 steps) on 16 vCPUs (AMD EPYC), summing to 80 s.", "r²SCAN relaxation (3 atoms, 576 k-points, 3 steps): 5 s on 4 vCPUs (AMD EPYC).", "r²SCAN single point with band energies (3 atoms, 576 k-points, bands at 210 k-points): 4 s on 4 vCPUs (AMD EPYC).", "Together these used 30 vCPU-minutes."]}}